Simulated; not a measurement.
{"formula": "Ti(SO3)2", "space_group": "P2_1/c", "property": "Bader charges", "method": {"name": "r²SCAN+U (U = 1.4 eV on Ti), with Bader's analysis of the density", "program": "our DFT code", "known_error": "In our tests on over 100 crystals, our DFT code's and VASP's mean charges of an element differed by 0.01 e in the median, and by about 0.3 e at most, in perchlorates, where our DFT code's match a calculation with all the electrons."}, "notes": ["A Bader charge is not an oxidation state: in a salt it's usually smaller, and in an alloy it also counts how the atoms share the space.", "Our own script averages the atoms' charges, and gives any maximum of the density on a bond between two like atoms of a non-metal or metalloid to those atoms.", "The remaining notes are on the crystal's structure and ground state.", "In our tests on oxides, the gap in r²SCAN with a U missed measured ones by 0.5 eV on average, and was about as often too wide as too narrow."], "values": {"mean_charges_e": {"Ti": 2.46, "S": 2.7, "O": -1.31}, "mean_basin_volumes_Å3": {"Ti": 6.9, "S": 12.1, "O": 14.7}}, "structure": {"cell": {"a": 4.69, "b": 8.009, "c": 6.809, "beta": 111.29}, "sites": [["Ti", "2a", 0, 0, 0], ["S", "4e", 0.3538, 0.1366, 0.6832], ["O", "4e", 0.1263, 0.0449, 0.7573], ["O", "4e", 0.2433, 0.1803, 0.1608], ["O", "4e", 0.3509, 0.6503, 0.6195]], "relaxed_in": "r²SCAN+U (U = 1.4 eV on Ti)", "starting_structure": "a guess, made by putting other elements into another crystal's structure, and relaxing or resizing it with learned potentials"}, "ground_state": {"method": "r²SCAN+U", "program": "our DFT code", "energy_above_hull_meV_per_atom": 62, "magnetic_order": "none"}, "run_times": {"this_property": ["Our DFT code, r²SCAN+U single point with Bader charges (18 atoms, 162 k-points): 16 s on 16 vCPUs (AMD EPYC)."]}}